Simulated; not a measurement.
{"formula": "Ti5PdIn4", "space_group": "P4/mmm", "property": "magnetic ground state among collinear orders", "method": {"name": "r²SCAN", "program": "dft", "known_error": "On metals with no moment on V to Ni or in an f shell in our tests, it told rightly whether a magnet has a net moment or is an antiferromagnet in 4 of 7, gave moments to 7 of 18 that have no magnetic order, and made weak magnets' moments several times too large. Its competing phases and elements may have used any of our builds. Put on one zero, their energies agreed within 0.13 meV per atom in nine of ten, but about one magnetic run in fifty ended in another state."}, "notes": ["The moments are spins alone, and a site's is that within a sphere whose radius is about 0.4 of its atom's shortest bond.", "A label such as Ti1 counts that element's sites, in the structure's order.", "r²SCAN can give a metal moments that are too large, or that the real one lacks, and can choose the wrong order."], "caution": "Some of these results are doubtful; see the notes after them.", "structure": {"cell": {"a": 2.965, "c": 21.043}, "sites": [["Ti", "1a", 0, 0, 0], ["Ti", "2g", 0, 0, 0.2051], ["Ti", "2g", 0, 0, 0.4141], ["Pd", "1d", 0.5, 0.5, 0.5], ["In", "2h", 0.5, 0.5, 0.1019], ["In", "2h", 0.5, 0.5, 0.3094]], "relaxed_in": "r²SCAN", "starting_structure": "a calculated one from the Alexandria database"}, "values": {"magnetic_order": "antiferromagnetic", "kind_of_order_is_decided_in_this_method": false, "net_moment_μB_per_formula_unit": 0.0, "site_moments_μB": {"Ti1": [0.37, -0.37], "Ti2": [1.08, -1.08], "Ti3": [0.85, -0.85]}, "list_of_orders_from_another_structure_or_filling": [{"order": "an order that has the ground state's share of opposed spins among its nearest pairs (spins opposed in none of the Ti1–Ti1 pairs at 2.95 Å, all of the Ti3–Ti3 pairs at 3.65 Å, all of the Ti1–Ti2 pairs at 4.31 Å and all of the Ti2–Ti3 pairs at 4.37 Å)", "energy_meV_per_magnetic_atom": -10.7}, {"order": "spins opposed in all of the Ti3–Ti3 pairs at 3.65 Å and all of the Ti2–Ti3 pairs at 4.37 Å (0.6 to 0.8 μB on only 3/5 of the Ti)", "energy_meV_per_magnetic_atom": -8.5}, {"order": "spins opposed in none of the Ti1–Ti1 pairs at 2.95 Å, all of the Ti3–Ti3 pairs at 3.65 Å, all of the Ti1–Ti2 pairs at 4.31 Å and half of the Ti2–Ti3 pairs at 4.37 Å (0.4 to 0.8 μB on Ti)", "energy_meV_per_magnetic_atom": -7.5}, {"order": "parallel spins (0.3 to 0.7 μB on Ti)", "energy_meV_per_magnetic_atom": 0}, {"order": "spins opposed in all of the Ti1–Ti1 pairs at 2.95 Å and all of the Ti1–Ti2 pairs at 4.31 Å (0.6 μB on only 3/5 of the Ti)", "energy_meV_per_magnetic_atom": 25}]}, "ground_state": {"method": "r²SCAN", "program": "dft", "energy_above_hull_meV_per_atom": 14}, "notes_on_the_results": {"notes": ["By their coarse meshes of k-points, the list's energies can be several meV off.", "The runs in the list of orders may have had another structure, spin state or filling of the orbitals than the ground state, so their energies needn't measure the coupling of its spins.", "The magnetic order is undecided. Spins are parallel out to 2.96 Å, and opposed in all of the Ti3–Ti3 pairs at 3.61 Å and in none of the Ti2–Ti2 pairs at 4.19 Å. That leaves out the Ti atoms with smaller moments.", "This is the lowest state found from 30 collinear starts and from another calculation's result. The list's distances and energies, per magnetic atom, are from rougher runs with fewer k-points, on the structure relaxed from parallel spins. With the two compared states relaxed and with the full k-points, this state lies 19.8 meV per magnetic atom below parallel spins. The two may differ in their structure, moments or orbitals as well as their order, so that needn't be a coupling of the spins, and the lead may be smaller. The list leaves out further states. The atoms that count as magnetic here are 4/5 of the Ti.", "The search for the ground state also went on from the structure and moments of another calculation of this crystal, which had ended lower than its usual starts, and whose times aren't counted here."]}}